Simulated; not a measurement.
{"property": "adsorption energy", "adsorbate": "SOCl2", "adsorbate_name": "thionyl chloride", "adsorbate_formula": "Cl2OS", "surface": "bare anatase TiO₂(101)", "series": ["Adsorption of chlorinating gases on bare anatase TiO₂(101), changing the gas", "Adsorption of compounds of S on bare anatase TiO₂(101), changing the ligands", "Adsorption of SOCl2 on bare oxides, changing the oxide"], "definition": "The energy of the slab with one adsorbate, less those of the relaxed clean slab and the free adsorbate, so that a negative one means binding. It has no zero-point, thermal or spin–orbit term.", "method": "Plane-wave PAW DFT, with a dipole correction and Gaussian smearing of 0.01 eV, extrapolated to none. r²SCAN+rVV10 relaxed the slabs at a cutoff of 570 eV with the Γ point. rev-vdW-DF2, RPBE-D3, HSE06-D3 and ωB97M-V are self-consistent single points on those structures, at 510 eV (570 for ωB97M-V). D3 is the dftd3 library's, with zero damping for RPBE and Becke–Johnson damping for HSE06. The free adsorbate is in a box, at Γ. The DFT code's cutoffs are the middle of a smooth edge, and its single points have its search for lower electronic states. The slab's runs have no spin, and that with the adsorbate was tested for a magnetic state.", "slab": "The slab was cut from the bulk crystal, with 4 corrugated layers, of which the lowest is held. Its back is bare and relaxed. Its cell has 96 O and 48 Ti, and one adsorbate on one side, which is 0.86 per nm².", "search": "The learned potential PET-MAD with D3 and another learned potential proposed poses from 208 starts and 48 further moves. DFT took a few steps in 10 trials, and went on to relax 4. The search was for the whole molecule, and didn't look for its reactions, whose products may lie much lower. Starts were put in contact, so a barrier may lie between the gas and a structure here.", "known_errors": "Against 25 measured energies of small molecules on bare MgO, TiO₂ and ZnO, r²SCAN+rVV10 passed our check. It missed them by 0.12 eV on average (20% of their mean), always binding too strongly, and changes between like cases by 0.08 eV (23%). The other methods' errors in the energies were 9% in rev-vdW-DF2, 17% in RPBE-D3, 24% in HSE06-D3 and 19% in ωB97M-V. None of those adsorbates had Cl or S, so this case counts as unchecked. In 76 adsorptions of molecules on silicon and, less often, its oxide and nitride, mostly weak ones, the mean differences from our values corrected to CCSD(T) were 8% (0.05 eV) for r²SCAN+rVV10, 10% for rev-vdW-DF2, 12% for ωB97M-V, 15% for RPBE-D3 and 17% for HSE06-D3. In 70 random cases, two searches that were at least as thorough as this one differed by over 0.05 eV in five (by up to 1.2 eV, or about 50%), and in a sixth only one of them found a minimum with the molecule whole. So a lower structure is missed in a few per cent or more. In 25 cases, 1.3 to 2 times the area moved the energy by 0.02 eV on average (1%), and 0.19 at most. In 27 cases on nine crystalline faces, a slab half as thick again moved it by 0.01 eV on average (1%) and 0.08 at most, but on rutile TiO₂(110) the thickness moved it by up to 0.3 eV (12%).", "adsorption_energy_eV": {"r²SCAN+rVV10": -0.83, "rev-vdW-DF2": -0.67, "RPBE-D3": -0.53, "HSE06-D3": -0.91, "ωB97M-V": -0.89}, "agreement": "The 5 functionals agree on the sign. They span 0.38 eV, or 46% of r²SCAN+rVV10's value.", "log10_of_the_desorption_rate_per_s": {"about": "Only an estimate, which takes the binding energy for the barrier. Its prefactor of 1e16 per second is assumed, and could be off by two or three powers of ten. Each 0.1 eV of error in the energy is about another, and r²SCAN+rVV10 mostly binds too strongly, so the true rate is probably higher, and may lie outside the range. A reaction may come first.", "150 °C": {"r²SCAN+rVV10": 6, "range_over_the_functionals": [5, 10]}, "300 °C": {"r²SCAN+rVV10": 9, "range_over_the_functionals": [8, 11]}}, "in_r²SCAN+rVV10": {"geometry": {"about": "A bond here is a distance within 0.4 Å of the sum of two covalent radii, or 0.3 Å with H.", "binding": "Its O is bonded to 1 Ti of the surface.", "bonds_to_the_surface": {"adsorbate O (which had bonds to 1 S) to surface Ti (which had bonds to 5 O)": {"ang": [2.3], "bond_index_ICOBI": [0.19]}}, "height_of_its_lowest_O_over_the_outermost_O_ang": 1.29, "its_most_changed_bonds_free_and_adsorbed_ang": {"S–O": [[1.437, 1.459]], "S–Cl": [[2.094, 2.075], [2.093, 2.075]]}, "largest_move_in_the_slab_but_for_H_ang": {"Ti": 0.12}, "shortest_distance_to_its_periodic_images_ang": 8.18}, "parts_of_the_energy_eV": {"straining_the_slab": 0.14, "straining_the_adsorbate": 0.04, "joining_the_two_in_those_shapes": -1.01}, "rVV10's_term_within_the_whole_eV": -0.29, "bader_charges_e": {"net_on_the_adsorbate's_atoms": -0.01, "at_its_closest_bonds_before_and_after": {"adsorbate O (which had bonds to 1 S)": [-1.23, -1.3], "surface Ti (which had bonds to 5 O)": [2.29, 2.33]}}, "dipole_of_the_free_adsorbate_debye": 1.26, "shift_of_the_vacuum_level_on_adsorption_eV": -0.18, "vibrations": {"about": "Harmonic and unscaled. The slab is fixed but for atoms bonded to the adsorbate (unless 6.5 or more times as heavy as their partner), so some modes are partly the slab's. The zero-point change is with all of it fixed. The adsorbed list has only modes with over 12% of their kinetic energy on the adsorbate. Modes against the surface are rough, and those under 100 cm⁻¹ aren't listed.", "free_per_cm": [1265, 490, 441, 338, 281, 184], "adsorbed_per_cm": [1178, 491, 454, 388, 295, 200, 115], "change_of_zero_point_energy_on_adsorption_eV": 0.02}, "other_relaxed_structures": [{"binding": "Its O is bonded to 1 Ti of the surface.", "closest_bonds": ["adsorbate O (which had bonds to 1 S) to surface Ti (which had bonds to 5 O), 2.32 Å"], "energy_from_the_same_zero_eV": -0.8}, {"binding": "2 of its Cl are each bonded to 1 Ti of the surface.", "closest_bonds": ["adsorbate Cl (which had bonds to 1 S) to surface Ti (which had bonds to 5 O), 2.91 Å", "adsorbate Cl (which had bonds to 1 S) to surface Ti (which had bonds to 5 O), 2.91 Å"], "energy_from_the_same_zero_eV": -0.79}, {"binding": "1 of its Cl is bonded to 1 Ti of the surface.", "closest_bonds": ["adsorbate Cl (which had bonds to 1 S) to surface Ti (which had bonds to 5 O), 2.81 Å"], "energy_from_the_same_zero_eV": -0.63}], "structure": {"about": "In Å, from the slab's nearest atom, with z along the outward normal.", "cell_ang": [[11.325, 0.0, 0.0], [0.0, 10.247, 0.0], [0.0, 0.0, 34.0]], "adsorbate": ["S 0.00 -2.39 2.63", "O 0.00 -1.05 2.05", "Cl -1.58 -2.38 3.98", "Cl 1.56 -2.38 3.99"], "nearest_atoms_of_the_slab": ["Ti 0.00 0.00 0.00", "O -1.91 -0.49 0.06", "O 1.91 -0.49 0.06", "O -1.85 -3.48 0.74", "O 1.85 -3.48 0.74", "O 0.00 -1.93 -0.71", "O 0.00 1.63 0.80", "Ti -1.89 -2.31 -0.71", "Ti 1.89 -2.31 -0.71", "O 0.00 -5.60 0.12"]}}, "orbital_levels_from_the_vacuum_eV": {"about": "A thin slab's edges differ from a thick crystal's, and may be those of either face. An empty level within 1.2 eV of the vacuum is left out.", "r²SCAN+rVV10": {"clean_slab_over_the_whole_zone": {"highest_filled": -7.73, "lowest_empty": -4.96}, "free_adsorbate": {"highest_filled": -7.91, "lowest_empty": -3.48}, "clean_slab_on_the_mesh": {"highest_filled": -7.85, "lowest_empty": -4.96}, "with_the_adsorbate_on_the_mesh": {"highest_filled": -7.65, "lowest_empty": -4.78, "shares_of_those_on_the_adsorbate": [0.05, 0.0]}}, "HSE06": {"clean_slab_over_the_whole_zone": {"highest_filled": -8.46, "lowest_empty": -4.55}, "free_adsorbate": {"highest_filled": -8.53, "lowest_empty": -3.15}, "clean_slab_on_the_mesh": {"highest_filled": -8.58, "lowest_empty": -4.55}, "with_the_adsorbate_on_the_mesh": {"highest_filled": -8.34, "lowest_empty": -4.34, "shares_of_those_on_the_adsorbate": [0.16, 0.0]}}}, "runs_below": "They are those on the slab with its adsorbate, and any that ran out of memory. The references' had like inputs, and are left out with their warnings. The first steps were stopped after six on purpose, which the DFT code can call a failure.", "run_times": ["relaxations with a learned potential, and not DFT (148 atoms): 19 s on one shared H100.", "search for poses with the learned potential PET-MAD-S 1.6.0 and D3 (148 atoms): 1,274 s on 16 vCPUs (Intel Xeon).", "r²SCAN+rVV10 first steps from several poses in the DFT code, 3 runs (148 atoms): 212 to 387 s each on 8 vCPUs (AMD EPYC).", "r²SCAN+rVV10 relaxation (148 atoms): 48 s on 8 vCPUs (AMD EPYC).", "r²SCAN+rVV10 forces at displaced structures, for vibrations, in the DFT code (148 atoms): 1,086 s on 8 vCPUs (AMD EPYC).", "r²SCAN+rVV10 single point, 4 runs (148 atoms): 218 to 281 s each on 8 vCPUs (AMD EPYC).", "rev-vdW-DF2 and RPBE single points (148 atoms): 119 s on 8 vCPUs (Intel Xeon).", "HSE06 single point (148 atoms): 595 s on 8 vCPUs (AMD EPYC).", "run in the DFT code that needed more memory: 1,624 s on 8 vCPUs (Intel Xeon).", "ωB97M-V single point (148 atoms): 2,569 s on 16 vCPUs (Intel Xeon)."]}